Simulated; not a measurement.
{"formula": "Y2AuSe", "space_group": "Cmcm", "property": "Bader charges", "method": {"name": "r²SCAN, with Bader's analysis of the density", "program": "our DFT code", "known_error": "In our tests on over 100 crystals, our DFT code's and VASP's mean charges of an element differed by 0.01 e in the median, and by about 0.3 e at most, in perchlorates, where our DFT code's match a calculation with all the electrons."}, "notes": ["A Bader charge is not an oxidation state: in a salt it's usually smaller, and in an alloy it also counts how the atoms share the space.", "Our own script averages the atoms' charges, and gives any maximum of the density on a bond between two like atoms of a non-metal or metalloid to those atoms.", "Electrons between the atoms, as in an electride, count as an atom's unless the density has a maximum there.", "The values leave out spin–orbit coupling."], "values": {"mean_charges_e": {"Y": 1.75, "Au": -1.9, "Se": -1.6}, "mean_basin_volumes_Å3": {"Y": 16.1, "Au": 32.5, "Se": 32.0}}, "structure": {"cell": {"a": 3.947, "b": 22.831, "c": 4.288}, "sites": [["Y", "4c", 0, 0.0657, 0.25], ["Y", "4c", 0, 0.3204, 0.25], ["Au", "4c", 0, 0.4542, 0.25], ["Se", "4c", 0, 0.1929, 0.25]], "relaxed_in": "r²SCAN", "starting_structure": "a calculated one from the Alexandria database"}, "ground_state": {"method": "r²SCAN", "program": "our DFT code", "energy_above_hull_meV_per_atom": 4, "magnetic_order": "none"}, "run_times": {"this_property": ["Our DFT code, r²SCAN single point with Bader charges (8 atoms, 560 k-points): 29 s on 4 vCPUs (AMD EPYC)."]}}